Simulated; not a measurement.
{"subject": "4H-SiC with Ge on 0.781% of the C sites (3.8×10²⁰ cm⁻³)", "series": ["Dopants on 0.781% of the C sites of 4H-SiC (3.8×10²⁰ cm⁻³)", "Ge on C in 4H-SiC"], "host": {"name": "4H-SiC", "space_group": "P6_3mc", "conventional_vectors_ang": {"a": [1.539, -2.665, 0.0], "b": [-3.078, 0.0, 0.0], "c": [0.0, 0.0, -10.077]}, "about": "Its lattice was relaxed beforehand in our DFT code, with r²SCAN.", "conduction_edge_at": "M", "valence_edge_at": "Γ"}, "cell": {"about": "One neutral dopant in a periodic cell with the undoped lattice, so the dopants form an ordered array, all of them substitutional, with no pairs, clusters or compensating defects. It doesn't show whether so much can be dissolved, or how much of it would be active in a real sample. In particular, one neutral dopant can't form a negative DX centre by taking another's electron.", "formula": "Si128C127Ge", "nearest_dopants_apart_ang": 12.3, "vectors_ang": [[12.311, 0.0, 0.0], [-6.156, 10.662, 0.0], [0.0, 0.0, 20.154]]}, "structure": {"method": "r²SCAN in VASP 6.6.1 (our patched build), on a k-mesh of 3×3×3, through Γ, with our own optimiser. PBEsol first relaxed 12 starts with no symmetry in a cell of 72 atoms: the dopant on each of the 2 distinct sites, and on the best one or two, with its neighbours moved out or in, with a bond broken in either of two ways, and shaken. r²SCAN then relaxed the lowest few there, each with the symmetry that it nearly had, and the best once more with no symmetry and a bond stretched. The lowest, and up to three others that might be lower at this concentration, were then relaxed in this cell. A form with less symmetry is taken only if it's lower by about 0.03 eV. In r²SCAN, a dopant whose valence differs from the replaced atom's began with a moment, and unless one is given lost it, or was lower without it. A hybrid's own relaxation, which wasn't run, might trap a carrier that this leaves free.", "site": "C 2a, beside 4 Si (quasi-cubic)", "point_group": "3m", "keeps_the_site's_symmetry": true, "dopant's_move_ang": 0.02, "bonds_ang": ["Si 2.162", "Si 2.162", "Si 2.162", "Si 2.164"], "the_replaced_atom's_bonds_ang": ["Si 1.886", "Si 1.886", "Si 1.886", "Si 1.889"], "atoms_near_the_dopant_ang": ["Ge 0.000 0.000 0.000", "Si -1.756 -1.014 0.749", "Si 1.756 -1.014 0.749", "Si 0.000 2.027 0.749", "Si 0.000 0.000 -2.164", "C 0.000 -1.823 -2.565", "C -1.579 0.912 -2.565", "C 1.579 0.912 -2.565", "C -1.576 2.727 0.026", "C 1.574 -2.728 0.026", "C 3.150 0.001 0.026", "C 1.576 2.727 0.026", "C -3.150 0.001 0.026", "C -1.574 -2.728 0.026", "Si 0.000 0.000 3.160", "C -1.580 -0.912 2.617", "C 1.580 -0.912 2.617", "C 0.000 1.825 2.617", "Si -1.541 2.670 -1.871", "Si 1.542 -2.669 -1.871", "Si 3.083 -0.001 -1.871", "Si 1.541 2.670 -1.871", "Si -3.083 -0.001 -1.871", "Si -1.542 -2.669 -1.871", "Si -3.081 1.779 0.667", "Si 0.000 -3.558 0.667", "Si 3.081 1.779 0.667"], "other_forms": [{"energy_over_it_eV": 0.02, "site": "C 2b, beside 4 Si (hexagonal)", "point_group": "3m", "keeps_the_site's_symmetry": true, "dopant's_move_ang": 0.0, "bonds_ang": ["Si 2.157", "Si 2.157", "Si 2.157", "Si 2.177"]}], "notes": ["Another site or form lies close, and the other methods might prefer it."]}, "lattice_strain": {"method": "r²SCAN in VASP 6.6.1 (our patched build): the doped cell's stress, less the undoped cell's and corrected for the plane waves' cutoff and the forces left on its atoms, over the host's stiffness. This is the strain that would free the cell, to first order, averaged over the dopant's orientations. It includes the free carriers' own effect. The bands below are at the undoped lattice, and the gap's further change is the undoped host's under this strain, in r²SCAN.", "known_error": "Against measured lattices, for 17 dopants in Si, Ge, diamond, GaAs, GaSb and two oxides, the median error in the strain over the dopants' density was 0.25 Å³, or 9%, with every sign right, which passed our check. In those oxides, Nb's in SrTiO₃ was 1% too large, and Sn's in In₂O₃ 37% too small. It has no layered host.", "mean_linear_strain_percent": 0.21, "by_axis_percent": {"across c": 0.208, "along c": 0.216}, "linear_strain_over_the_dopants'_density_ang3": 5.57, "gap's_further_change_eV": -0.003}, "bands": {"method": "Each method is a self-consistent run in VASP 6.6.1 (our patched build) on the structure above, with a Gaussian smearing of 0.08 eV and no spin–orbit coupling. Our own script unfolds its orbitals by projecting them on the host's Bloch states. A doped cell's band edge is where most of the weight of the host's edge state has gone, so the dopant's own states may lie in the gap beyond it. Where the dopant splits degenerate states, an edge or valley is the mean of those that fold onto one k-point of the cell. Changes are from the same cell with no dopant, and an edge's own shift is against the mean potential at the cores of the host's atoms beyond the dopant's neighbours. A share on an atom is that of the weight within all the atoms' spheres. Carriers count as free where over half of their orbital (or 35%, if that gives a whole number of them) lies on the host's few states nearest the edge, or nearly all on its nearest dozen, and the edge itself holds some. Two filled orbitals that share one such state evenly count as one. The plane waves reach 430 eV, with the PAW files C_GW, Ge_d_GW and Si_GW. The array folds host states near the conduction edge onto each other, and the dopant's self-consistent potential mixes them. The scattering potential is the root-mean-square matrix element between those that first become nearly level, about 0.00 eV from the edge and 1.18 Å⁻¹ apart, times the cell's volume. Where a second band is nearly level at the same wavevector, the mean includes the element with it too, which may be zero by symmetry. In the Born approximation the rate of scattering between them goes as its square. It isn't a mobility, and says nothing of scattering between other states. It's left out where the dopant mixes them strongly with further levels. Levels are from the doped cell's valence edge, and their ranges are over the k-points that were run. The dopant's own are the states with over a quarter of their weight on it, within the energies that were looked at. For these levels, an edge that isn't well defined is taken as the undoped cell's, aligned by the potential at the cores, or, in a cell with no free carriers or partly filled band, as its lowest empty level, if that is higher.", "known_error": "For 11 isovalent dopants in tetrahedral hosts and In₂O₃, HSE06's change of gap, with the lattice free, always had the measured sign, and a median error of 0.02 eV, or 18% (15 to 34% in the meta-GGAs). It missed our check on the differences between one host's dopants. In our tests on F in ZnO and Al in Si, a cutoff of 620 eV with finer grids moved the meta-GGAs' change of gap, Fermi level and mass by at most 1%. For Al in 54 atoms of Si, a finer k-mesh moved HSE06's by 3%, 1% and under 1%. The array's shape matters. For 147 dopants in two shapes of cell, scaled to one concentration, r²SCAN's change of gap differed by a median of 0.012 eV (28% of it), and for one in ten by over 0.04 eV, or more than its own size.", "r²SCAN, a meta-GGA": {"k_mesh": "3×3×3, through Γ", "spin": "It was run without spin.", "outcome": "It gives no free carriers.", "undoped_gap_eV": 2.605, "conduction_edge": {"shift_eV": -0.005, "weight_kept_percent": 94, "on_the_dopant_percent": 0.8}, "valence_edge": {"note": "It isn't well defined, since the dopant spreads its weight over levels that lie well apart.", "split_between": [{"shift_eV": -0.069, "weight_percent": 75}, {"shift_eV": 0.417, "weight_percent": 20}]}, "gap_between_the_cell's_filled_and_empty_bands_at_the_k_points_run_eV": 2.174, "conduction_band_at_the_level_that_one_electron_for_each_dopant_would_reach": {"slope_over_the_undoped_band's": 0.97, "at_each_pair_of_k_points": [0.93, 0.94, 0.98, 1.0], "with_only_the_seven_nearest_put_down_to_the_array": 0.97, "with_the_array's_own_slowing": 0.97, "weight_kept_percent": 94, "on_the_dopant_percent": 0.6, "mostly_in_its_shell": "s", "on_the_replaced_atom_when_undoped_percent": 0.4}, "scattering_potential_for_electrons_eV_ang3": 11.0, "impurity_bands_in_the_gap": [{"mean_eV": 0.23, "range_eV": [0.09, 0.42], "filled_percent": 100, "on_the_dopant_percent": 23, "on_its_neighbours_percent": 15, "can_hold_electrons": 4}], "energies_looked_at_eV": [-1.3, 5.6]}, "TASK, a meta-GGA made for band gaps": {"k_mesh": "3×3×3, through Γ", "spin": "It was run without spin.", "outcome": "It gives no free carriers.", "undoped_gap_eV": 2.955, "conduction_edge": {"shift_eV": -0.004, "weight_kept_percent": 96, "on_the_dopant_percent": 0.8}, "valence_edge": {"note": "It isn't well defined, since the dopant spreads its weight over levels that lie well apart.", "split_between": [{"shift_eV": -0.071, "weight_percent": 75}, {"shift_eV": 0.447, "weight_percent": 20}]}, "gap_between_the_cell's_filled_and_empty_bands_at_the_k_points_run_eV": 2.493, "conduction_band_at_the_level_that_one_electron_for_each_dopant_would_reach": {"slope_over_the_undoped_band's": 0.99, "at_each_pair_of_k_points": [0.96, 0.97, 0.99, 1.0], "with_only_the_seven_nearest_put_down_to_the_array": 0.98, "with_the_array's_own_slowing": 0.98, "weight_kept_percent": 99, "on_the_dopant_percent": 0.6, "mostly_in_its_shell": "s", "on_the_replaced_atom_when_undoped_percent": 0.4}, "scattering_potential_for_electrons_eV_ang3": 15.0, "impurity_bands_in_the_gap": [{"mean_eV": 0.18, "range_eV": [0.04, 0.45], "filled_percent": 100, "on_the_dopant_percent": 24, "on_its_neighbours_percent": 16, "can_hold_electrons": 6}], "energies_looked_at_eV": [-1.2, 6.3]}, "LAK, a meta-GGA made for gaps and bonding": {"k_mesh": "3×3×3, through Γ", "spin": "It was run without spin.", "outcome": "It gives no free carriers.", "undoped_gap_eV": 3.008, "conduction_edge": {"shift_eV": -0.009, "weight_kept_percent": 92, "on_the_dopant_percent": 0.8}, "valence_edge": {"note": "It isn't well defined, since the dopant spreads its weight over levels that lie well apart.", "split_between": [{"shift_eV": -0.068, "weight_percent": 76}, {"shift_eV": 0.447, "weight_percent": 19}]}, "gap_between_the_cell's_filled_and_empty_bands_at_the_k_points_run_eV": 2.535, "conduction_band_at_the_level_that_one_electron_for_each_dopant_would_reach": {"slope_over_the_undoped_band's": 0.97, "at_each_pair_of_k_points": [0.93, 0.94, 0.98, 1.0], "with_only_the_seven_nearest_put_down_to_the_array": 0.97, "with_the_array's_own_slowing": 0.97, "weight_kept_percent": 93, "on_the_dopant_percent": 0.6, "mostly_in_its_shell": "s", "on_the_replaced_atom_when_undoped_percent": 0.4}, "scattering_potential_for_electrons_eV_ang3": 21.0, "impurity_bands_in_the_gap": [{"mean_eV": 0.2, "range_eV": [0.06, 0.45], "filled_percent": 100, "on_the_dopant_percent": 24, "on_its_neighbours_percent": 17, "can_hold_electrons": 6}], "energies_looked_at_eV": [-1.3, 6.0]}, "no_result": {"HSE06": "It wasn't run in this cell."}, "agreement": "The methods agree on the number of free carriers."}, "run_times": ["PBEsol relaxation of a doped cell in VASP, 12 runs (72 atoms): 144 to 454 s each on 8 vCPUs (AMD EPYC, Intel Xeon).", "r²SCAN relaxation of a doped cell in VASP, 2 runs (72 atoms): 511 to 676 s each on 16 vCPUs (AMD EPYC).", "r²SCAN relaxation of a doped cell in VASP, 3 runs (72 to 256 atoms): 1,361 to 8,010 s each on 32 vCPUs (AMD EPYC, Intel Xeon).", "r²SCAN bands of the doped cell in VASP (256 atoms): 2,610 s on 32 vCPUs (AMD EPYC).", "r²SCAN bands of the undoped cell in VASP (256 atoms): 3,267 s on 32 vCPUs (Intel Xeon).", "TASK bands of the doped cell in VASP (256 atoms): 3,838 s on 32 vCPUs (AMD EPYC).", "TASK bands of the undoped cell in VASP (256 atoms): 3,277 s on 32 vCPUs (AMD EPYC).", "LAK bands of the doped cell in VASP (256 atoms): 4,314 s on 32 vCPUs (AMD EPYC).", "LAK bands of the undoped cell in VASP (256 atoms): 4,668 s on 32 vCPUs (Intel Xeon).", "r²SCAN stress of the doped cell in VASP (256 atoms): 5,238 s on 32 vCPUs (Intel Xeon).", "r²SCAN stress of the undoped cell in VASP (256 atoms): 3,316 s on 32 vCPUs (AMD EPYC)."]}